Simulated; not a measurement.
{"formula": "NaCaTmBr6", "space_group": "P-31c", "property": "effective masses", "method": {"name": "r²SCAN+rVV10 without spin–orbit coupling or phonons, as the bare bands' conductivity masses, averaged over each edge's carriers at 300 K", "program": "Our DFT code and BoltzTraP2 26.3.1", "known_error": "We have no test with 4f electrons in the core, and in our tests against HSE06 with spin–orbit coupling, r²SCAN's mean masses were 8% off for the electrons of 12 semiconductors and 13% off for the holes of nine, which were mostly too light."}, "notes": ["A carrier's mass is the harmonic mean over directions.", "The distance to the next band is the least at one k-point, among the states within 0.1 eV of the edge.", "Real 4f levels, which are left out, can lie within the gap, and then take the place of a band edge.", "The remaining notes are on the crystal's structure and ground state.", "Tm is calculated as trivalent, with its 4f electrons held in the core, so their moment and levels are left out. Its PAW file is pslibrary's, regenerated with an added f projector that was set by agreement with VASP.", "Tm's empty 4f level may really lie below the conduction band, and narrow the gap.", "The gap in r²SCAN+rVV10 is usually too narrow, unless a real 4f level lies inside it."], "structure": {"cell": {"a": 7.14, "c": 12.774}, "sites": [["Na", "2b", 0, 0, 0], ["Ca", "2c", "1/3", "2/3", 0.25], ["Tm", "2d", "2/3", "1/3", 0.25], ["Br", "12i", 0.0136, 0.3556, 0.6263]], "relaxed_in": "r²SCAN+rVV10", "starting_structure": "a calculated one from the Alexandria database"}, "values": {"electron_mass_mₑ": 1.4, "electron_masses_by_direction_mₑ": {"in the ab plane": 1.0, "along c": 4.9}, "electron_density_of_states_mass_mₑ": 3.7, "effective_density_of_conduction_states_at_300_K_per_cm3": 1.8e+20, "conduction_bottom_at": "M", "distance_to_the_next_conduction_band_eV": 0.0, "hole_mass_mₑ": 1.9, "hole_masses_by_direction_mₑ": {"in the ab plane": 7.0, "along c": 0.76}, "hole_density_of_states_mass_mₑ": 2.9, "effective_density_of_valence_states_at_300_K_per_cm3": 1.2e+20, "valence_top_at": "Γ", "distance_to_the_next_valence_band_eV": 0.05}, "ground_state": {"method": "r²SCAN+rVV10", "program": "our DFT code", "energy_above_hull_meV_per_atom": 0, "magnetic_order_without_4f_moments": "none"}, "run_times": {"this_property": ["Our DFT code, r²SCAN+rVV10 single point with band energies, 5 runs (18 atoms, 32 k-points): from 8 s (bands at 24 k-points) to 56 s (bands at 259 k-points) on 16 vCPUs, summing to 2.6 min.", "BoltzTraP2, band interpolation and Boltzmann transport (18 atoms, 16 bands, 390 irreducible k-points): 7 s on 4 vCPUs (AMD EPYC).", "Together these used 42 vCPU-minutes."]}}